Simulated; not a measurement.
{"material": "amorphous Zn₆₀Ga₄₀ oxide", "nominal_atomic_percent": {"Ga": 18.18, "O": 54.55, "Zn": 27.27}, "how_its_cells_were_made": "The learned potential PET-MAD-S 1.6 cooled 6 melts of about 99 atoms (starting temperature 2700 to 3100 K) at 60 to 68 K/ps, with its pressure corrected to DFT's, to 45% of their starting temperature, and then to 300 K in a few ps. VASP, in r²SCAN+rVV10 without spin, then relaxed each glass's atoms and volume at 0 K. Springs kept the hot anions from pairing. So fast a quench leaves more disorder than a real glass has, and the composition may really crystallise or unmix.", "cell": "Number 4 of 6. One cell's values scatter about the glass's.", "atoms_in_the_cell": {"Ga": 18, "O": 54, "Zn": 27}, "structure": {"method": "A learned potential's quench, last relaxed in r²SCAN+rVV10 by our DFT code.", "cubic_cell_side_angstrom": 10.775, "positions_angstrom": {"Ga": [[7.22, 1.37, 6.17], [9.07, 1.9, 2.13], [9.94, 6.57, 7.02], [7.87, 9.56, 2.74], [9.29, 6.24, 9.9], [10.48, 3.74, 0.02], [4.37, 0.3, 7.37], [1.73, 2.81, 8.73], [3.17, 3.05, 5.93], [2.87, 10.27, 2.63], [3.97, 1.18, 10.77], [10.16, 6.97, 3.95], [1.13, 8.16, 6.54], [7.64, 9.22, 10.12], [1.31, 0.48, 6.72], [2.44, 7.06, 3.76], [5.36, 10.5, 4.53], [2.2, 9.76, 9.19]], "O": [[4.49, 6.77, 7.9], [9.27, 6.25, 2.46], [1.97, 2.9, 4.47], [7.09, 9.43, 1.07], [0.76, 8.24, 1.62], [3.46, 5.58, 2.34], [1.24, 0.33, 2.43], [3.7, 6.57, 4.97], [1.96, 9.6, 7.33], [2.95, 3.71, 7.62], [8.26, 10.75, 9.39], [1.02, 6.5, 7.37], [9.12, 0.11, 2.48], [1.06, 8.1, 4.7], [3.79, 10.43, 1.03], [3.3, 5.13, 10.15], [0.28, 0.13, 5.31], [2.52, 8.06, 9.74], [3.76, 0.4, 3.92], [2.33, 2.01, 10.33], [9.37, 6.06, 5.36], [7.84, 3.07, 5.9], [3.22, 8.48, 2.79], [6.72, 7.41, 6.25], [8.28, 2.7, 8.98], [4.99, 9.7, 6.22], [3.94, 2.58, 1.61], [10.16, 2.72, 3.34], [6.45, 8.52, 8.86], [0.68, 10.28, 10.07], [0.56, 1.51, 8.04], [6.27, 4.75, 0.81], [8.72, 5.84, 8.17], [8.9, 4.74, 0.12], [4.69, 7.68, 0.51], [6.19, 9.26, 3.48], [10.03, 1.97, 0.43], [6.61, 5.15, 3.75], [9.24, 8.69, 3.81], [5.89, 1.31, 7.49], [0.55, 4.09, 9.22], [0.28, 6.56, 10.32], [6.41, 1.21, 4.51], [7.54, 2.89, 2.32], [6.28, 4.71, 8.47], [4.59, 3.46, 4.82], [8.93, 7.97, 10.3], [0.95, 5.96, 3.47], [8.04, 10.54, 6.36], [5.63, 1.86, 10.48], [0.88, 4.26, 1.34], [3.01, 1.25, 6.53], [10.06, 8.43, 6.92], [3.8, 10.72, 9.09]], "Zn": [[0.62, 1.46, 4.03], [0.73, 4.07, 3.35], [7.19, 3.98, 10.06], [4.7, 5.81, 0.8], [5.27, 9.06, 1.67], [7.48, 6.25, 4.99], [1.76, 5.98, 9.17], [0.25, 6.22, 1.51], [0.96, 0.95, 0.58], [9.52, 9.7, 5.54], [7.94, 3.97, 7.54], [6.95, 9.2, 7.08], [6.77, 3.22, 4.24], [4.69, 7.62, 6.16], [3.69, 2.31, 3.46], [6.57, 6.58, 8.05], [4.63, 5.24, 3.87], [4.33, 4.86, 8.49], [2.71, 7.97, 0.92], [7.81, 5.07, 2.07], [9.7, 1.22, 9.16], [4.53, 7.96, 9.39], [6.88, 1.29, 9.18], [5.86, 2.87, 1.37], [10.72, 9.61, 2.74], [10.76, 8.56, 10.6], [2.78, 4.08, 0.99]]}}, "density": {"method": "The volume that VASP's r²SCAN+rVV10 gave after the learned potential's quench.", "known_error": "It was 4% from the measured density (root mean square) in 45 oxide glasses and dense films.", "g_per_cm3": 5.16}, "thermal_conductivity": {"method": "Calculated by the harmonic theory of Allen and Feldman, in r²SCAN+rVV10 without spin, by our plane-wave PAW DFT code. That relaxed the cell's atoms again at its volume, to 0.003 eV/Å, and found its force constants by perturbation theory, at 500 eV and Γ. They were interpolated to 4×4×4 wavevectors, with the long-ranged forces of the Born charges. A mode's diffusivity sums its couplings to the others by the heat flux, and we gave that sum's delta function a Gaussian's standard deviation of 1 meV, which is four spacings of the lower half of the modes. The modes have Bose–Einstein statistics, and the structure is frozen at every temperature. Anharmonicity, the long free paths of sound waves, any electrons' heat and a film's interfaces are left out.", "known_error": "It usually reads low, and it failed its check on films. For about 55 bulk oxide glasses at room temperature, it gave a median 0.8 of the measured value, and 0.65 to 1.1 for eight in ten. About a quarter of those were measured as diffusivities, which we multiplied by our own heat capacities. For 19 oxide and nitride films the median was 0.8 too, but that range was 0.5 to 1.6, and it predicted the changes between one laboratory's films no better than assuming none. In–Zn and In–Ga–Zn oxides read 0.45 to 0.75, and no oxide of Hf or Zr could be checked. Other temperatures are nearly unchecked, and the cold values can be much lower still, as Si₃N₄'s was at 100 K.", "at_300_k_w_per_m_k": 0.722, "along_x_y_and_z_at_300_k_w_per_m_k": [0.735, 0.722, 0.709], "by_temperature_w_per_m_k": {"100 K": 0.442, "150 K": 0.559, "200 K": 0.635, "250 K": 0.686, "300 K": 0.722, "400 K": 0.766, "500 K": 0.789, "600 K": 0.804}}, "dielectric_response": {"method": "Perturbation theory in r²SCAN+rVV10 by our DFT code, on a shifted 2×2×2 mesh, with the ions' part from the harmonic modes at Γ. One soft mode can dominate that part in a cell.", "known_error": "These weren't themselves checked against measurements. In 356 oxide cells both constants were a median 2% above those of a method in VASP, whose static constant erred by about 25% against measured oxides. That one was 1.6 to 1.8 times too high for five of nine films with much La or Zr, and only 0.4 to 0.6 of the four highest measured constants, those of Nb₂O₅, SrTa₂O₆, LaLuO₃ and a bismuth borate.", "electronic_dielectric_constant": 3.75, "static_dielectric_constant": 11.1, "mean_born_charges_e": {"Ga": 2.8, "O": -1.97, "Zn": 2.07}}, "run_times": ["r²SCAN+rVV10 relaxation, perturbation theory with a field and Allen–Feldman sums in our DFT code (99 atoms): 613 s on 16 vCPUs (AMD EPYC)."]}